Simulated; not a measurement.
{"formula": "CeClF3", "space_group": "C2/m", "property": "refractive index and optical absorption", "method": {"name": "r²SCAN by independent particles, moved to HSE06's gap, without excitons, local fields, phonons or spin–orbit coupling", "program": "dft", "known_error": "In our tests on 54 crystals with direct gaps over 1.2 eV, it missed the refractive index measured below the gap by 3% on average, while Abbe numbers were about a quarter too high, and absorption near the edge was often only half the measured."}, "notes": ["r²SCAN misplaces the f levels of Ce, so the transitions from or to them are unreliable.", "The onsets share the error of HSE06's gap. In our three tests on gaps that end in an empty f level, HSE06 without spin–orbit coupling lay 0 to 1.1 eV above the measured optical gap.", "The remaining notes are on the crystal's structure and ground state.", "The gap of a halide in r²SCAN is typically 25 to 35% too narrow, by our tests."], "caution": "Some of these results are doubtful; see the notes after them.", "structure": {"cell": {"a": 10.115, "b": 6.95, "c": 6.633, "beta": 130.7}, "sites": [["Ce", "4i", 0.2291, 0, 0.1005], ["Cl", "4i", 0.4331, 0, 0.6657], ["F", "4i", 0.0549, 0, 0.226], ["F", "8j", 0.2229, 0.1915, 0.8014]], "relaxed_in": "r²SCAN", "starting_structure": "a calculated one from the Alexandria database"}, "values": {"refractive_index_at_long_wavelengths": 1.93, "electronic_permittivity": 3.73, "refractive_index_at_589_nm": 2.12, "refractive_index_at_589_nm_by_polarisation": {"along b": 1.86, "at 7° from c": 2.04, "nearly perpendicular to the bc plane": 2.42}, "birefringence_at_long_wavelengths": 0.34, "birefringence_at_589_nm": 0.558, "abbe_number": null, "onset_of_direct_absorption_at_1_per_μm_eV": 2.57, "onset_above_band_gap_eV": 0.13, "onset_of_direct_absorption_at_10_per_μm_eV": 2.79, "direct_absorption_at_589_nm_per_μm": 0, "efficiency_of_an_ideal_solar_cell_0.5_μm_thick_by_direct_absorption_percent": 11.0}, "ground_state": {"method": "r²SCAN", "program": "dft", "energy_above_hull_meV_per_atom": 56, "magnetic_order": "none"}, "notes_on_the_results": {"notes": ["Every transition is moved up by 1.18 eV, which makes the least direct gap 2.45 eV, as in HSE06. That is also its band gap, to within 0.02 eV.", "The transition across r²SCAN's least direct gap, at Γ, is forbidden or nearly so: its Kane energy 2|p|²/m is under 0.01 eV. No transition at that point up to 3.0 eV higher has a mean Kane energy of 1 eV.", "Some polarisation reaches 1 per μm at 2.54 eV, and at 2.65 eV all of them do, a spread of 0.11 eV. The first polarisation lies at 61° from a and the last at 16° from a, 77° apart.", "Up to 9 eV, the mean ε₂, smoothed by 0.1 eV, has 5 peaks, of which the lowest in energy and the most prominent are 3.7 at 3.0 eV, 3.2 at 4.1 eV, 2.4 at 5.1 eV and 1.3 at 8.6 eV.", "The mean index rises by 0.3574 from 656 to 486 nm, for an Abbe number of 3.1, which doesn't count, since the crystal absorbs at or near those wavelengths.", "Sunlight (AM1.5G) offers 7.0 mA/cm² above the band gap of 2.44 eV, of which a film 500 nm thick on a mirror, with no reflection at its front, absorbs 5.6. With only the radiative loss of a perfect absorber with that gap, a film's efficiency would be 11.0%.", "Spin–orbit coupling, which is left out, narrows the band gap by 0.08 eV, and may move the onsets by as much."]}, "run_times": {"this_property": ["HSE06 single point with band energies (10 atoms, 100 k-points, bands at 4 k-points): 2.0 min on 16 vCPUs (Intel Xeon).", "r²SCAN single point with independent-particle optics (10 atoms, 105 k-points, 100 bands, k·p interpolation between the k-points): 61 s on 4 vCPUs (Intel Xeon).", "r²SCAN single point with independent-particle optics (10 atoms, 105 k-points, 1 k-point for the optics, 39 empty bands): 24 s on 4 vCPUs (Intel Xeon).", "Together these used 37 vCPU-minutes."]}}